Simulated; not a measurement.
{"series": "Guests between the atoms in Si2CN4 (Aea2)", "what_changes": "the guest", "about": "These values are gathered from the members' own records, and the series may have further members that aren't given here. A pair of members is compared in the methods that have both. The methods disagree on it if two put it in opposite orders, each by more than any stated margin, and it's otherwise too close to tell if one is within that margin. Signs are counted likewise. A percentage is null where the mean size is within the margin. Agreement between methods doesn't show that they're right.", "quantities": [{"quantity": "the donor level, at which it stops being positive, in eV below the conduction-band bottom", "methods_and_checks": ["Each member is one guest atom in a supercell at one k-point, corrected for the cell's size, and usually by a larger cell in r²SCAN, which in narrow gaps has four. With VASP its structures were searched for in PBEsol and relaxed in r²SCAN, with rVV10 where that is named. The hybrids HSE06 and DD-RSH-CAM, in our DFT code, start mainly from those and from each other's, and r²SCAN's levels are set against HSE06's band edges, so the three aren't independent. Spin–orbit coupling is left out. Where an element has several sites, members may be on different ones. A value that isn't settled is left out, and the members' own records have further doubts. On 104 measured levels r²SCAN was 14% of the gap off on average, which passed our mark. It missed on 3d metals on a site and in Ge. On 105 measured levels HSE06 was 13% of the gap off on average, which passed our mark. It missed on 3d metals on a site, on interstitials and in Ge. On 98 measured levels DD-RSH-CAM was 16% of the gap off on average, which passed our mark. It missed on 3d metals on a site, on interstitials, in Ge, on single acceptors, on interstitial hydrogen and on 3d metals. The tests of the method as it's run here weren't blind: the calculation, and our rules for which values count, were refined after results on those cases had been seen, though nothing was fitted to them. In earlier blind tests against measurement, all three passed our mark on hydrogen and missed it on single donors, and r²SCAN passed it on 3d metals and missed it on single acceptors. A level in the gap is never negative, so the tally of signs says nothing here."], "members": [{"member": "H", "note": "It is (+1/−1) in each method.", "r²SCAN": 3.0, "HSE06": 2.99, "DD-RSH-CAM": 3.67}, {"member": "Li", "note": "None is counted, though there may be one, in each method."}, {"member": "B", "note": "It is (+1/−1) in HSE06. It was also given starting structures that our other runs suggested, which other members may have lacked.", "r²SCAN": 2.52, "HSE06": 2.41, "DD-RSH-CAM": 3.2}, {"member": "O", "note": "It is (+2/0) in each method. It was also given starting structures that our other runs suggested, which other members may have lacked. At a charge of +2 it has taken one N's site in r²SCAN, so the atom without a site is the host's.", "r²SCAN": 5.27, "HSE06": 5.32, "DD-RSH-CAM": 6.16}, {"member": "F", "note": "None was found in r²SCAN and HSE06. At a charge of 0 it has taken one N's site in r²SCAN, so the atom without a site is the host's.", "DD-RSH-CAM": 7.29}, {"member": "Na", "note": "None is counted, though there may be one, in r²SCAN and HSE06.", "DD-RSH-CAM": 2.4}, {"member": "Mg", "note": "None is counted, though there may be one, in DD-RSH-CAM. It isn't settled in r²SCAN.", "HSE06": 2.48}, {"member": "Al", "note": "It was also given starting structures that our other runs suggested, which other members may have lacked. At a charge of −3 and −4 it has taken one Si's site in r²SCAN, so the atom without a site is the host's.", "r²SCAN": 3.24, "HSE06": 3.11, "DD-RSH-CAM": 4.0}, {"member": "P", "r²SCAN": 3.61, "HSE06": 3.5, "DD-RSH-CAM": 4.27}, {"member": "Cl", "r²SCAN": 4.76, "HSE06": 4.59, "DD-RSH-CAM": 5.38}, {"member": "Ar", "note": "None was found in each method. Its charges are probably the host's."}, {"member": "K", "note": "None is counted, though there may be one, in each method."}, {"member": "Ti", "r²SCAN": 3.09, "HSE06": 2.93, "DD-RSH-CAM": 3.16}, {"member": "Cr", "r²SCAN": 2.79, "HSE06": 2.45, "DD-RSH-CAM": 2.83}, {"member": "Mn", "r²SCAN": 2.59, "HSE06": 2.34, "DD-RSH-CAM": 2.92}, {"member": "Fe", "note": "It is (+1/−1) in DD-RSH-CAM.", "r²SCAN": 2.74, "HSE06": 2.44, "DD-RSH-CAM": 2.66}, {"member": "Co", "note": "It is (+1/−1) in DD-RSH-CAM.", "r²SCAN": 2.69, "HSE06": 2.15, "DD-RSH-CAM": 2.36}, {"member": "Ni", "note": "It isn't settled in DD-RSH-CAM.", "r²SCAN": 2.95, "HSE06": 2.47}, {"member": "Cu", "note": "It is (+1/−1) in r²SCAN and HSE06.", "r²SCAN": 2.14, "HSE06": 1.96, "DD-RSH-CAM": 2.24}, {"member": "Zn", "note": "It is (+2/0) in each method.", "r²SCAN": 3.12, "HSE06": 3.09, "DD-RSH-CAM": 3.69}, {"member": "As", "r²SCAN": 3.54, "HSE06": 3.44, "DD-RSH-CAM": 4.2}, {"member": "Mo", "note": "It is (+2/0) in DD-RSH-CAM. It was also given starting structures that our other runs suggested, which other members may have lacked.", "r²SCAN": 3.63, "HSE06": 3.58, "DD-RSH-CAM": 4.03}, {"member": "Ru", "r²SCAN": 3.4, "HSE06": 3.25, "DD-RSH-CAM": 3.36}, {"member": "Pd", "r²SCAN": 3.48, "HSE06": 3.4, "DD-RSH-CAM": 3.7}, {"member": "Ag", "note": "It is (+1/−1) in HSE06 and DD-RSH-CAM.", "r²SCAN": 2.16, "HSE06": 1.97, "DD-RSH-CAM": 2.49}, {"member": "Ta", "note": "It isn't settled in r²SCAN. It was also given starting structures that our other runs suggested, which other members may have lacked.", "HSE06": 3.19, "DD-RSH-CAM": 3.88}, {"member": "W", "note": "It was also given starting structures that our other runs suggested, which other members may have lacked.", "r²SCAN": 3.85, "HSE06": 3.82, "DD-RSH-CAM": 4.36}, {"member": "Pt", "note": "It is (+2/0) in r²SCAN and HSE06.", "r²SCAN": 4.03, "HSE06": 3.97, "DD-RSH-CAM": 4.57}, {"member": "Au", "note": "It is (+1/−1) in HSE06 and DD-RSH-CAM.", "r²SCAN": 2.9, "HSE06": 2.76, "DD-RSH-CAM": 3.3}], "agreement": {"margin": 0.05, "all methods": {"on_each_member's_sign": {"agree": 23, "disagree": 0}, "on_each_pair's_order": {"agree": 218, "disagree": 19, "too_close_to_tell": 15}}, "DD-RSH-CAM against HSE06": {"on_each_member's_sign": {"agree": 22, "disagree": 0}, "on_each_pair's_order": {"agree": 207, "disagree": 13, "too_close_to_tell": 11}, "mean_difference": 0.535, "mean_absolute_difference_as_percent_of_the_mean_size": 17.1, "mean_absolute_difference_in_changes_between_members_as_percent_of_their_mean_size": 29.1}, "r²SCAN against HSE06": {"on_each_member's_sign": {"agree": 22, "disagree": 0}, "on_each_pair's_order": {"agree": 214, "disagree": 4, "too_close_to_tell": 13}, "mean_difference": 0.162, "mean_absolute_difference_as_percent_of_the_mean_size": 5.4, "mean_absolute_difference_in_changes_between_members_as_percent_of_their_mean_size": 16.6}}}, {"quantity": "the acceptor level, at which it turns negative, in eV above the valence-band top", "methods_and_checks": ["Each member is one guest atom in a supercell at one k-point, corrected for the cell's size, and usually by a larger cell in r²SCAN, which in narrow gaps has four. With VASP its structures were searched for in PBEsol and relaxed in r²SCAN, with rVV10 where that is named. The hybrids HSE06 and DD-RSH-CAM, in our DFT code, start mainly from those and from each other's, and r²SCAN's levels are set against HSE06's band edges, so the three aren't independent. Spin–orbit coupling is left out. Where an element has several sites, members may be on different ones. A value that isn't settled is left out, and the members' own records have further doubts. On 104 measured levels r²SCAN was 14% of the gap off on average, which passed our mark. It missed on 3d metals on a site and in Ge. On 105 measured levels HSE06 was 13% of the gap off on average, which passed our mark. It missed on 3d metals on a site, on interstitials and in Ge. On 98 measured levels DD-RSH-CAM was 16% of the gap off on average, which passed our mark. It missed on 3d metals on a site, on interstitials, in Ge, on single acceptors, on interstitial hydrogen and on 3d metals. The tests of the method as it's run here weren't blind: the calculation, and our rules for which values count, were refined after results on those cases had been seen, though nothing was fitted to them. In earlier blind tests against measurement, all three passed our mark on hydrogen and missed it on single donors, and r²SCAN passed it on 3d metals and missed it on single acceptors. A level in the gap is never negative, so the tally of signs says nothing here."], "members": [{"member": "H", "note": "It is (+1/−1) in each method.", "r²SCAN": 2.78, "HSE06": 2.79, "DD-RSH-CAM": 3.79}, {"member": "Li", "note": "None is counted, though there may be one, in each method."}, {"member": "B", "note": "It is (+1/−1) in HSE06. It was also given starting structures that our other runs suggested, which other members may have lacked.", "r²SCAN": 3.35, "HSE06": 3.38, "DD-RSH-CAM": 4.27}, {"member": "O", "note": "It is (0/−2) in each method. It was also given starting structures that our other runs suggested, which other members may have lacked. At a charge of +2 it has taken one N's site in r²SCAN, so the atom without a site is the host's.", "r²SCAN": 2.83, "HSE06": 2.87, "DD-RSH-CAM": 3.93}, {"member": "F", "note": "At a charge of 0 it has taken one N's site in r²SCAN, so the atom without a site is the host's.", "r²SCAN": 1.57, "HSE06": 1.49, "DD-RSH-CAM": 2.75}, {"member": "Na", "note": "None is counted, though there may be one, in each method."}, {"member": "Mg", "note": "None is counted, though there may be one, in HSE06 and DD-RSH-CAM. It isn't settled in r²SCAN."}, {"member": "Al", "note": "It was also given starting structures that our other runs suggested, which other members may have lacked. At a charge of −3 and −4 it has taken one Si's site in r²SCAN, so the atom without a site is the host's.", "r²SCAN": 3.38, "HSE06": 3.2, "DD-RSH-CAM": 4.14}, {"member": "P", "r²SCAN": 2.79, "HSE06": 2.74, "DD-RSH-CAM": 3.8}, {"member": "Cl", "r²SCAN": 1.88, "HSE06": 1.77, "DD-RSH-CAM": 2.69}, {"member": "Ar", "note": "It is (0/−2) in each method. Its charges are probably the host's.", "r²SCAN": 4.69, "HSE06": 4.69, "DD-RSH-CAM": 5.84}, {"member": "K", "note": "None is counted, though there may be one, in each method."}, {"member": "Ti", "r²SCAN": 3.76, "HSE06": 3.89, "DD-RSH-CAM": 4.95}, {"member": "Cr", "note": "It is (0/−2) in DD-RSH-CAM.", "r²SCAN": 3.77, "HSE06": 4.18, "DD-RSH-CAM": 5.75}, {"member": "Mn", "r²SCAN": 3.79, "HSE06": 3.75, "DD-RSH-CAM": 5.22}, {"member": "Fe", "note": "It is (+1/−1) in DD-RSH-CAM.", "r²SCAN": 3.62, "HSE06": 3.78, "DD-RSH-CAM": 4.79}, {"member": "Co", "note": "It is (+1/−1) in DD-RSH-CAM.", "r²SCAN": 3.91, "HSE06": 3.87, "DD-RSH-CAM": 5.1}, {"member": "Ni", "note": "It isn't settled in DD-RSH-CAM.", "r²SCAN": 3.94, "HSE06": 4.08}, {"member": "Cu", "note": "It is (+1/−1) in r²SCAN and HSE06.", "r²SCAN": 3.63, "HSE06": 3.82, "DD-RSH-CAM": 5.26}, {"member": "Zn", "note": "None is counted, though there may be one, in r²SCAN. It isn't settled in HSE06 and DD-RSH-CAM."}, {"member": "As", "r²SCAN": 2.95, "HSE06": 2.93, "DD-RSH-CAM": 3.99}, {"member": "Mo", "note": "It was also given starting structures that our other runs suggested, which other members may have lacked.", "r²SCAN": 3.73, "HSE06": 3.68, "DD-RSH-CAM": 4.48}, {"member": "Ru", "note": "It is (0/−2) in r²SCAN.", "r²SCAN": 3.77, "HSE06": 3.82, "DD-RSH-CAM": 4.61}, {"member": "Pd", "r²SCAN": 4.03, "HSE06": 4.25, "DD-RSH-CAM": 5.44}, {"member": "Ag", "note": "It is (+1/−1) in HSE06 and DD-RSH-CAM.", "r²SCAN": 3.8, "HSE06": 3.81, "DD-RSH-CAM": 4.97}, {"member": "Ta", "note": "It rests on a trapped carrier's orbital in r²SCAN. It was also given starting structures that our other runs suggested, which other members may have lacked.", "r²SCAN": 3.02, "HSE06": 2.78, "DD-RSH-CAM": 3.78}, {"member": "W", "note": "It was also given starting structures that our other runs suggested, which other members may have lacked.", "r²SCAN": 4.07, "HSE06": 4.09, "DD-RSH-CAM": 4.96}, {"member": "Pt", "note": "It is (0/−2) in r²SCAN.", "r²SCAN": 3.62, "HSE06": 3.77, "DD-RSH-CAM": 4.94}, {"member": "Au", "note": "It is (+1/−1) in HSE06 and DD-RSH-CAM.", "r²SCAN": 2.88, "HSE06": 3.03, "DD-RSH-CAM": 4.15}], "agreement": {"margin": 0.05, "all methods": {"on_each_member's_sign": {"agree": 24, "disagree": 0}, "on_each_pair's_order": {"agree": 216, "disagree": 26, "too_close_to_tell": 34}}, "HSE06 against r²SCAN": {"on_each_member's_sign": {"agree": 24, "disagree": 0}, "on_each_pair's_order": {"agree": 228, "disagree": 11, "too_close_to_tell": 37}, "mean_difference": 0.0375, "mean_absolute_difference_as_percent_of_the_mean_size": 3.1, "mean_absolute_difference_in_changes_between_members_as_percent_of_their_mean_size": 20.4}, "DD-RSH-CAM against r²SCAN": {"on_each_member's_sign": {"agree": 23, "disagree": 0}, "on_each_pair's_order": {"agree": 201, "disagree": 21, "too_close_to_tell": 31}, "mean_difference": 1.13, "mean_absolute_difference_as_percent_of_the_mean_size": 33.5, "mean_absolute_difference_in_changes_between_members_as_percent_of_their_mean_size": 42.6}}}, {"quantity": "formation energy from the elements at 0 K, with the Fermi level in mid-gap, in eV", "methods_and_checks": ["The guest comes from its element at 0 K, and any atom that it replaces returns to its own, so no compound limits their chemical potentials. The Fermi level is in the middle of HSE06's gap, and each method has its own lowest charge there. The elements have r²SCAN's structures and magnetic orders in each method, but for weak moments and moves worth under 0.05 eV, and any change that r²SCAN found in a larger supercell is added in each. Unless it's noted otherwise, the r²SCAN and rev-vdW-DF2 values are VASP's, shifted by our DFT code's difference from it on single points in r²SCAN. The HSE06 value comes from the same code and supercells as its levels, with no dispersion forces. The rev-vdW-DF2 value comes from single points in VASP on r²SCAN's structures and spins, at each charge within 0.5 eV of the lowest in r²SCAN. HSE06's and rev-vdW-DF2's formation energies haven't been checked against measurements."], "members": [{"member": "H", "r²SCAN": 1.01, "HSE06": 1.0, "rev-vdW-DF2": 0.79}, {"member": "Li", "r²SCAN": -0.93, "HSE06": -0.81, "rev-vdW-DF2": -0.95}, {"member": "B", "note": "It was also given starting structures that our other runs suggested, which other members may have lacked.", "r²SCAN": 2.39, "rev-vdW-DF2": 2.03}, {"member": "O", "note": "It was also given starting structures that our other runs suggested, which other members may have lacked. At a charge of +2 it has taken one N's site in r²SCAN, so the atom without a site is the host's.", "r²SCAN": 0.37, "HSE06": 0.57, "rev-vdW-DF2": -0.03}, {"member": "F", "note": "At a charge of 0 it has taken one N's site in r²SCAN, so the atom without a site is the host's.", "r²SCAN": -2.25, "HSE06": -2.06, "rev-vdW-DF2": -2.4}, {"member": "Na", "r²SCAN": -0.75, "HSE06": -0.5, "rev-vdW-DF2": -0.6}, {"member": "Mg", "r²SCAN": 0.79, "HSE06": 1.01, "rev-vdW-DF2": 0.77}, {"member": "Al", "note": "It was also given starting structures that our other runs suggested, which other members may have lacked. At a charge of −3 and −4 it has taken one Si's site in r²SCAN, so the atom without a site is the host's.", "r²SCAN": 2.05, "rev-vdW-DF2": 1.76}, {"member": "P", "r²SCAN": 3.32, "HSE06": 3.35, "rev-vdW-DF2": 2.87}, {"member": "Cl", "r²SCAN": 0.67, "HSE06": 0.97, "rev-vdW-DF2": 0.29}, {"member": "Ar", "note": "Its charges are probably the host's.", "r²SCAN": 1.07, "HSE06": 1.34, "rev-vdW-DF2": 0.82}, {"member": "K", "r²SCAN": -0.98, "HSE06": -0.6, "rev-vdW-DF2": -0.93}, {"member": "Ti", "note": "HSE06's value rests on elemental Ti, and a hybrid is poorly suited to a metal with partly filled d bands.", "r²SCAN": 0.67, "HSE06": 0.69, "rev-vdW-DF2": 0.44}, {"member": "Cr", "note": "The charge in mid-gap is +1 in r²SCAN, +1 in HSE06, 0 in rev-vdW-DF2. HSE06's value rests on elemental Cr, and a hybrid is poorly suited to a magnetic metal.", "r²SCAN": 2.11, "HSE06": 1.83, "rev-vdW-DF2": 2.06}, {"member": "Mn", "note": "The charge in mid-gap is +1 in r²SCAN, +1 in HSE06, 0 in rev-vdW-DF2. HSE06's value rests on elemental Mn, and a hybrid is poorly suited to a magnetic metal.", "r²SCAN": 1.8, "HSE06": 1.46, "rev-vdW-DF2": 2.21}, {"member": "Fe", "note": "The charge in mid-gap is +1 in r²SCAN, +1 in HSE06, 0 in rev-vdW-DF2. HSE06's value rests on elemental Fe, and a hybrid is poorly suited to a magnetic metal.", "r²SCAN": 2.73, "HSE06": 2.25, "rev-vdW-DF2": 2.81}, {"member": "Co", "note": "The charge in mid-gap is +1 in r²SCAN, +1 in HSE06, 0 in rev-vdW-DF2. HSE06's value rests on elemental Co, and a hybrid is poorly suited to a magnetic metal.", "r²SCAN": 2.44, "HSE06": 1.67, "rev-vdW-DF2": 2.64}, {"member": "Ni", "note": "The charge in mid-gap is 0 in r²SCAN, +1 in HSE06, 0 in rev-vdW-DF2. HSE06's value rests on elemental Ni, and a hybrid is poorly suited to a magnetic metal.", "r²SCAN": 2.37, "HSE06": 1.67, "rev-vdW-DF2": 2.2}, {"member": "Cu", "r²SCAN": 2.23, "HSE06": 2.01, "rev-vdW-DF2": 2.11}, {"member": "Zn", "r²SCAN": 2.57, "rev-vdW-DF2": 2.01}, {"member": "As", "note": "The charge in mid-gap is 0 in r²SCAN, 0 in HSE06, −1 in rev-vdW-DF2.", "r²SCAN": 3.76, "HSE06": 3.91, "rev-vdW-DF2": 3.3}, {"member": "Mo", "note": "HSE06's value rests on elemental Mo, and a hybrid is poorly suited to a metal with partly filled d bands. It was also given starting structures that our other runs suggested, which other members may have lacked.", "r²SCAN": 2.83, "HSE06": 2.95, "rev-vdW-DF2": 2.46}, {"member": "Ru", "note": "HSE06's value rests on elemental Ru, and a hybrid is poorly suited to a metal with partly filled d bands.", "r²SCAN": 3.63, "HSE06": 3.33, "rev-vdW-DF2": 3.41}, {"member": "Pd", "note": "HSE06's value rests on elemental Pd, and a hybrid is poorly suited to a metal with partly filled d bands.", "r²SCAN": 2.49, "HSE06": 2.23, "rev-vdW-DF2": 2.39}, {"member": "Ag", "r²SCAN": 2.42, "HSE06": 2.46, "rev-vdW-DF2": 2.47}, {"member": "Ta", "note": "The charge in mid-gap is 0 in r²SCAN, −1 in HSE06. HSE06's value rests on elemental Ta, and a hybrid is poorly suited to a metal with partly filled d bands. It was also given starting structures that our other runs suggested, which other members may have lacked.", "r²SCAN": 2.14, "HSE06": 2.33}, {"member": "W", "note": "It was also given starting structures that our other runs suggested, which other members may have lacked.", "r²SCAN": 3.17, "rev-vdW-DF2": 2.76}, {"member": "Pt", "note": "HSE06's value rests on elemental Pt, and a hybrid is poorly suited to a metal with partly filled d bands.", "r²SCAN": 3.15, "HSE06": 3.02, "rev-vdW-DF2": 3.04}, {"member": "Au", "note": "The charge in mid-gap is −1 in r²SCAN, +1 in HSE06, −1 in rev-vdW-DF2.", "r²SCAN": 3.67, "HSE06": 3.7, "rev-vdW-DF2": 3.28}], "agreement": {"margin": 0.1, "all methods": {"on_each_member's_sign": {"agree": 28, "disagree": 0, "too_close_to_tell": 1}, "on_each_pair's_order": {"agree": 343, "disagree": 22, "too_close_to_tell": 37}}, "rev-vdW-DF2 against r²SCAN": {"on_each_member's_sign": {"agree": 27, "disagree": 0, "too_close_to_tell": 1}, "on_each_pair's_order": {"agree": 335, "disagree": 10, "too_close_to_tell": 33}, "mean_difference": -0.171, "mean_absolute_difference_as_percent_of_the_mean_size": 11.4, "mean_absolute_difference_in_changes_between_members_as_percent_of_their_mean_size": 15.1}, "HSE06 against r²SCAN": {"on_each_member's_sign": {"agree": 25, "disagree": 0}, "on_each_pair's_order": {"agree": 271, "disagree": 7, "too_close_to_tell": 22}, "mean_difference": -0.0392, "mean_absolute_difference_as_percent_of_the_mean_size": 11.9, "mean_absolute_difference_in_changes_between_members_as_percent_of_their_mean_size": 18.8}}}, {"quantity": "its charge with the Fermi level in mid-gap", "methods_and_checks": ["Each member is one guest atom in a supercell at one k-point, corrected for the cell's size, and usually by a larger cell in r²SCAN, which in narrow gaps has four. With VASP its structures were searched for in PBEsol and relaxed in r²SCAN, with rVV10 where that is named. The hybrids HSE06 and DD-RSH-CAM, in our DFT code, start mainly from those and from each other's, and r²SCAN's levels are set against HSE06's band edges, so the three aren't independent. Spin–orbit coupling is left out. Where an element has several sites, members may be on different ones. A value that isn't settled is left out, and the members' own records have further doubts. On 104 measured levels r²SCAN was 14% of the gap off on average, which passed our mark. It missed on 3d metals on a site and in Ge. On 105 measured levels HSE06 was 13% of the gap off on average, which passed our mark. It missed on 3d metals on a site, on interstitials and in Ge. On 98 measured levels DD-RSH-CAM was 16% of the gap off on average, which passed our mark. It missed on 3d metals on a site, on interstitials, in Ge, on single acceptors, on interstitial hydrogen and on 3d metals. The tests of the method as it's run here weren't blind: the calculation, and our rules for which values count, were refined after results on those cases had been seen, though nothing was fitted to them. In earlier blind tests against measurement, all three passed our mark on hydrogen and missed it on single donors, and r²SCAN passed it on 3d metals and missed it on single acceptors. In the tallies, a charge of 0 or two equal charges count as too close to tell."], "members": [{"member": "H", "r²SCAN": -1.0, "HSE06": -1.0, "DD-RSH-CAM": 1.0}, {"member": "Li", "r²SCAN": 1.0, "HSE06": 1.0, "DD-RSH-CAM": 1.0}, {"member": "B", "note": "It was also given starting structures that our other runs suggested, which other members may have lacked.", "r²SCAN": 1.0}, {"member": "O", "note": "It was also given starting structures that our other runs suggested, which other members may have lacked. At a charge of +2 it has taken one N's site in r²SCAN, so the atom without a site is the host's.", "r²SCAN": -2.0, "HSE06": -2.0, "DD-RSH-CAM": 0.0}, {"member": "F", "note": "At a charge of 0 it has taken one N's site in r²SCAN, so the atom without a site is the host's.", "r²SCAN": -1.0, "HSE06": -1.0, "DD-RSH-CAM": -1.0}, {"member": "Na", "r²SCAN": 1.0, "HSE06": 1.0, "DD-RSH-CAM": 1.0}, {"member": "Mg", "r²SCAN": 2.0, "HSE06": 2.0, "DD-RSH-CAM": 2.0}, {"member": "Al", "note": "It was also given starting structures that our other runs suggested, which other members may have lacked. At a charge of −3 and −4 it has taken one Si's site in r²SCAN, so the atom without a site is the host's.", "r²SCAN": 0.0}, {"member": "P", "r²SCAN": -1.0, "HSE06": -1.0, "DD-RSH-CAM": 0.0}, {"member": "Cl", "r²SCAN": -1.0, "HSE06": -1.0, "DD-RSH-CAM": -1.0}, {"member": "Ar", "note": "Its charges are probably the host's.", "r²SCAN": 0.0, "HSE06": 0.0, "DD-RSH-CAM": 0.0}, {"member": "K", "r²SCAN": 1.0, "HSE06": 1.0, "DD-RSH-CAM": 1.0}, {"member": "Ti", "r²SCAN": 0.0, "HSE06": 0.0, "DD-RSH-CAM": 1.0}, {"member": "Cr", "r²SCAN": 1.0, "HSE06": 1.0, "DD-RSH-CAM": 1.0}, {"member": "Mn", "r²SCAN": 1.0, "HSE06": 1.0, "DD-RSH-CAM": 2.0}, {"member": "Fe", "r²SCAN": 1.0, "HSE06": 1.0, "DD-RSH-CAM": 2.0}, {"member": "Co", "r²SCAN": 1.0, "HSE06": 1.0, "DD-RSH-CAM": 1.0}, {"member": "Ni", "r²SCAN": 0.0, "HSE06": 1.0}, {"member": "Cu", "r²SCAN": 1.0, "HSE06": 1.0, "DD-RSH-CAM": 1.0}, {"member": "Zn", "r²SCAN": 0.0}, {"member": "As", "r²SCAN": 0.0, "HSE06": 0.0, "DD-RSH-CAM": 0.0}, {"member": "Mo", "note": "It was also given starting structures that our other runs suggested, which other members may have lacked.", "r²SCAN": 0.0, "HSE06": 0.0, "DD-RSH-CAM": 0.0}, {"member": "Ru", "r²SCAN": 0.0, "HSE06": 0.0, "DD-RSH-CAM": 1.0}, {"member": "Pd", "r²SCAN": 0.0, "HSE06": 0.0, "DD-RSH-CAM": 1.0}, {"member": "Ag", "r²SCAN": 1.0, "HSE06": 1.0, "DD-RSH-CAM": 1.0}, {"member": "Ta", "note": "It was also given starting structures that our other runs suggested, which other members may have lacked.", "r²SCAN": 0.0, "HSE06": -1.0, "DD-RSH-CAM": 0.0}, {"member": "W", "note": "It was also given starting structures that our other runs suggested, which other members may have lacked.", "r²SCAN": 0.0}, {"member": "Pt", "r²SCAN": 0.0, "HSE06": 0.0, "DD-RSH-CAM": 0.0}, {"member": "Au", "r²SCAN": -1.0, "HSE06": 1.0, "DD-RSH-CAM": 1.0}], "agreement": {"all methods": {"on_each_member's_sign": {"agree": 12, "disagree": 2, "too_close_to_tell": 11}, "on_each_pair's_order": {"agree": 138, "disagree": 15, "too_close_to_tell": 147}}, "HSE06 against r²SCAN": {"on_each_member's_sign": {"agree": 15, "disagree": 1, "too_close_to_tell": 9}, "on_each_pair's_order": {"agree": 187, "disagree": 8, "too_close_to_tell": 105}, "mean_difference": 0.08, "mean_absolute_difference_as_percent_of_the_mean_size": 22.2, "mean_absolute_difference_in_changes_between_members_as_percent_of_their_mean_size": 30.1}, "DD-RSH-CAM against r²SCAN": {"on_each_member's_sign": {"agree": 12, "disagree": 2, "too_close_to_tell": 10}, "on_each_pair's_order": {"agree": 136, "disagree": 12, "too_close_to_tell": 128}, "mean_difference": 0.5, "mean_absolute_difference_as_percent_of_the_mean_size": 66.7, "mean_absolute_difference_in_changes_between_members_as_percent_of_their_mean_size": 67.3}}}, {"quantity": "the distance from the guest to its nearest atom at that charge, in Å", "methods_and_checks": ["It is VASP's, in the first supercell, after a search in PBEsol, and wasn't checked against measurement. Each functional relaxes from the last one's structure, and stops once it's predicted to gain under 8 meV more (16 in r²SCAN, after its first step), so distances may be a few hundredths of an Å off its own minimum, or still the last one's."], "members": [{"member": "H", "r²SCAN": 1.11}, {"member": "Li", "r²SCAN": 2.18}, {"member": "B", "note": "It was also given starting structures that our other runs suggested, which other members may have lacked.", "r²SCAN": 1.41}, {"member": "O", "note": "It was also given starting structures that our other runs suggested, which other members may have lacked. At a charge of +2 it has taken one N's site in r²SCAN, so the atom without a site is the host's.", "r²SCAN": 1.68}, {"member": "F", "note": "At a charge of 0 it has taken one N's site in r²SCAN, so the atom without a site is the host's.", "r²SCAN": 1.72}, {"member": "Na", "r²SCAN": 2.42}, {"member": "Mg", "r²SCAN": 2.14}, {"member": "Al", "note": "It was also given starting structures that our other runs suggested, which other members may have lacked. At a charge of −3 and −4 it has taken one Si's site in r²SCAN, so the atom without a site is the host's.", "r²SCAN": 1.92}, {"member": "P", "r²SCAN": 1.79}, {"member": "Cl", "r²SCAN": 1.94}, {"member": "Ar", "note": "Its charges are probably the host's.", "r²SCAN": 2.71}, {"member": "K", "r²SCAN": 2.66}, {"member": "Ti", "r²SCAN": 2.06}, {"member": "Cr", "r²SCAN": 2.0}, {"member": "Mn", "r²SCAN": 2.05}, {"member": "Fe", "r²SCAN": 2.03}, {"member": "Co", "r²SCAN": 2.13}, {"member": "Ni", "r²SCAN": 1.9}, {"member": "Cu", "r²SCAN": 2.07}, {"member": "Zn", "r²SCAN": 2.59}, {"member": "As", "r²SCAN": 1.91}, {"member": "Mo", "note": "It was also given starting structures that our other runs suggested, which other members may have lacked.", "r²SCAN": 2.02}, {"member": "Ru", "r²SCAN": 2.1}, {"member": "Pd", "r²SCAN": 2.07}, {"member": "Ag", "r²SCAN": 2.32}, {"member": "Ta", "note": "It was also given starting structures that our other runs suggested, which other members may have lacked.", "r²SCAN": 2.09}, {"member": "W", "note": "It was also given starting structures that our other runs suggested, which other members may have lacked.", "r²SCAN": 2.04}, {"member": "Pt", "r²SCAN": 2.04}, {"member": "Au", "r²SCAN": 2.04}]}]}